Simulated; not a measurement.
{"formula": "Ti2Ge3Si", "space_group": "Pmma", "property": "surface energy and work function", "of": {"face": "(0 1 0)", "termination": "half a plane of TiGeSi, with TiGe2 at 1.80 Å beneath it as cut"}, "method": {"name": "r²SCAN on a slab", "program": "dft", "known_error": "In our r²SCAN tests, work functions were 0.2 eV too low on average and up to 0.7 (37 faces of 16 crystals), and five elements' mean surface energies within 21% of measurement; compounds' are untested."}, "notes": ["The surface stress is rough: in our test on one face of a metal, it went from 0.8 to 1.9 N/m with the mesh and the thickness.", "The cut leaves half of one plane on each side, and a face that ends in a whole plane can have very different values.", "The cut breaks 27.0 Ti–Ge (2.64 to 3.02 Å), 7.7 Ge–Si (2.56 Å), 3.9 Ge–Ge (2.54 Å) and 3.9 Ti–Si (2.71 Å) bonds per nm², for the two new faces together.", "The slab is bare and stoichiometric. A learned potential (PET-OMat) chose its cut and starting positions, from which r²SCAN relaxed it. A reconstruction may have been missed, and no other thickness was tried."], "structure": {"cell": {"a": 3.639, "b": 3.61, "c": 14.252}, "sites": [["Ti", "2e", 0.25, 0, 0.1079], ["Ti", "2f", 0.25, 0.5, 0.6076], ["Ge", "2e", 0.25, 0, 0.4379], ["Ge", "2e", 0.25, 0, 0.7497], ["Ge", "2f", 0.25, 0.5, 0.9379], ["Si", "2f", 0.25, 0.5, 0.2499]], "relaxed_in": "r²SCAN", "starting_structure": "an ordered model of a disordered alloy, made by putting other elements into a structure from the Materials Project or the Crystallography Open Database and relaxing it with the learned potential PET-OMat", "slab": {"atoms": 36, "thickness_A": 10.8, "surface_cell": {"a": 3.64, "b": 14.25, "gamma": 90.0}}}, "values": {"surface_energy_J_per_m2": 1.76, "work_function_eV": 4.05, "tensile_surface_stress_averaged_over_directions_N_per_m": 2.1, "outer_atoms_move_out_from_slab_middle_A": {"Ti": -0.32, "Ge": -0.05, "Si": -0.11}}, "ground_state": {"method": "r²SCAN", "program": "dft", "energy_above_hull_meV_per_atom": 54, "magnetic_order": "none"}, "notes_on_the_results": {"notes": ["Another cut of this face gives 1.78 J/m², as the mean of its two sides."]}, "run_times": {"this_property": ["The learned potential PET-OMat, first guess at the structure, which DFT may not use (12 atoms): 8 s on 4 vCPUs (Intel Xeon).", "The learned potential PET-OMat, screening and relaxations of candidate slabs, 3 runs (at most 112 atoms): from 31 s (1 face) to 1.9 min (13 faces) on 16 vCPUs (Intel Xeon), summing to 3.0 min.", "r²SCAN relaxation in a fixed cell, 5 runs (cell with vacuum): from 9 s (12 atoms, 100 k-points, 4 steps) to 45 s (36 atoms, 30 k-points, 6 steps) on 16 vCPUs (AMD EPYC), summing to 2.3 min.", "r²SCAN single point, 2 runs (12 atoms, 225 k-points, cell with vacuum): 30 s each on 4 vCPUs (AMD EPYC).", "r²SCAN single point, 6 runs: from 14 s (12 atoms, 1,125 k-points) to 40 s (36 atoms, 60 k-points, cell with vacuum) on 16 vCPUs (AMD EPYC), summing to 2.8 min.", "Together these used 2.2 vCPU-hours.", "These runs were for 5 cuts of its faces together."]}}